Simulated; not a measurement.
{"formula": "Sr4Al6O12Te", "space_group": "I-43m", "property": "large polarons", "method": {"name": "r²SCAN, by Fröhlich's model and Feynman's solution of it, from the band masses, the Born charges and the vibrations at Γ", "program": "dft", "known_error": "In our tests on six simple semiconductors and halides, the electrons' coupling lay within 20% of the value that follows from measurements in five (listed by Devreese, arXiv:cond-mat/0004497) and was half of it in CuCl (whose measured phonon we took from memory), and holes, edges of d or f bands and compounds of Pb, Bi or Po weren't tested."}, "notes": ["Spin–orbit coupling is left out. Where an edge is made of the levels of Te, other than s levels, it can change that carrier's mass severalfold, and the other values change with the mass.", "Masses are in electron masses, at the polar phonons' energy from each band edge, and α is the Fröhlich coupling. The model leaves out short-range forces, which can trap a carrier whatever its α.", "The remaining notes are on the crystal's structure and ground state.", "The gap in r²SCAN is typically 20 to 30% too narrow, by our tests.", "With spin–orbit coupling a gap in r²SCAN is usually too narrow, so it needn't be nearer the real one than the gap without."], "values": {"electron_frohlich_coupling": 2.91, "electron_polaron_binding_meV": 114, "electron_polaron_mass_m_e": 0.71, "hole_frohlich_coupling": 14.4, "hole_polaron_binding_meV": null, "hole_polaron_mass_m_e": null, "mean_longitudinal_polar_phonon_meV": 37}, "structure": {"cell": {"a": 9.393}, "sites": [["Sr", "8c", 0.2075, 0.2075, 0.2075], ["Al", "12d", 0.25, 0.5, 0], ["O", "24g", 0.1563, 0.1563, 0.465], ["Te", "2a", 0, 0, 0]], "relaxed_in": "r²SCAN", "starting_structure": "a calculated one from the Materials Project"}, "ground_state": {"method": "r²SCAN", "program": "dft", "energy_above_hull_meV_per_atom": 0, "magnetic_order": "none"}, "notes_on_the_results": {"notes": ["ε∞ is 2.92 and ε₀ is 8.69, and 1/ε∞ − 1/ε₀, as a mean over directions, is 0.227. The longitudinal polar modes that screen most lie between 12 and 116 meV. One mean stands for them only roughly.", "Electrons, at Γ: the conductivity mass is 0.38, and α uses ⟨√m⟩² = 0.38. Summed over the polar modes, α is 2.91, and with a mean phonon of 37 meV the length √(ħ/2mω) is 16.4 Å. The polaron is bound by 114 meV, and its mass is 0.71.", "Holes, at N: the conductivity mass is 8.6, and α uses ⟨√m⟩² = 9.3. Summed over the polar modes, α is 14.42, and with a mean phonon of 37 meV the length √(ħ/2mω) is 3.3 Å. The polaron is bound by 934 meV, and its mass is 7700. With the band's anisotropy, the coupling adds to the polaron's mass, to first order, as α = 17.61 would in a round band. By direction and band, the masses run from about 2.1 to 57 or more, so one mass stands for them only roughly. The polaron's binding and mass count as no value, since so strongly coupled a carrier may well trap itself and hop, which a large polaron's model doesn't describe.", "Each band within 0.12 eV of an edge is calculated out to 0.4 Å⁻¹ from it, and interpolated smoothly between the calculated directions. The conductivity mass is from the carriers' mean squared speed in those bands, by Boltzmann's weights. Their kT is set to two fifths of the phonons' energy, so that a parabolic band's current would be carried at that energy.", "For the coupling and the range of masses, a band is taken as a parabola in each direction, which understates α and the polaron's mass where it flattens further out. Where it doesn't reach the phonons' energy, the parabola is fitted where it comes nearest to that, and is rough. In the coupling, a split-off band counts by its Boltzmann factor at 300 K, or is left out if it's over 0.04 eV away and flat in some direction. A polaron's mass is the conductivity mass times the factor that Feynman's whole solution gives for the ellipsoid that best fits its band."]}, "run_times": {"this_property": ["r²SCAN DFPT Γ-point phonons, permittivity and Born charges with their ground state (23 atoms, 3×3×3 k-mesh, 4×4×4 k-mesh for the field's response in a reduced basis): 2.5 min on 16 vCPUs (AMD EPYC).", "r²SCAN single point with band energies, 2 runs (23 atoms, 3×3×3 k-mesh, bands at 49 k-points): 12 to 16 s each on 16 vCPUs (AMD EPYC).", "Together these used 48 vCPU-minutes."]}}